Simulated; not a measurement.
{"formula": "TaMnRuIr", "space_group": "F-43m", "property": "Mössbauer parameters", "of": {"nucleus": "99Ru"}, "method": {"name": "r²SCAN", "program": "dft", "known_error": "In our tests its isomer shifts missed 11 measured ones by 0.06 mm/s on average, of a range of 1.9."}, "notes": ["The parameters are for atoms at rest. Velocities are for the γ ray of 89.4 keV.", "The hyperfine field rests on the calculated magnetic order, leaves out its orbital and dipolar parts, which can be as large, and isn't given as a value. In our tests on two oxides, with parallel spins, it was 0.9 and 2.9 times the measured one.", "The isomer shift is against Ru metal, from the density at the nucleus by a straight line that is fitted to the measured shifts of 11 sites. Four of those are complex ions, which we calculated in salts of our own choice.", "The values leave out spin–orbit coupling.", "The remaining notes are on the crystal's structure and ground state.", "r²SCAN can give a metal moments that are too large, or that the real one lacks, and can choose the wrong order."], "values": {"sites": {"Ru": {"isomer_shift_mm_per_s": -0.25, "quadrupole_coupling_mm_per_s": 0, "contact_hyperfine_field_T": null}}}, "structure": {"cell": {"a": 6.214}, "sites": [["Ta", "4a", 0, 0, 0], ["Mn", "4b", 0.5, 0.5, 0.5], ["Ru", "4c", 0.25, 0.25, 0.25], ["Ir", "4d", 0.75, 0.75, 0.75]], "relaxed_in": "r²SCAN", "starting_structure": "a calculated one from the Alexandria database"}, "ground_state": {"method": "r²SCAN", "program": "dft", "energy_above_hull_meV_per_atom": 0, "magnetic_order": "ferromagnetic"}, "notes_on_the_results": {"notes": ["At Ru the calculation gives a contact hyperfine field of −29.4 T, counted as positive along the crystal's net spin moment.", "By Löwdin's projections, Ru's d orbitals hold 7.48 electrons. These counts move charge from anions to cations, so they compare only between sites with like neighbours, and to about 0.03 electron."]}, "run_times": {"this_property": ["r²SCAN single point with electric field gradients (4 atoms, 26×26×26 k-mesh, spin-polarised): 43 s on 16 vCPUs (AMD EPYC).", "r²SCAN single point with electric field gradients (4 atoms, 19×19×19 k-mesh, spin-polarised): 73 s on 4 vCPUs (AMD EPYC).", "r²SCAN single point (4 atoms, 15×15×15 k-mesh, spin-polarised): 52 s on 4 vCPUs (AMD EPYC).", "Together these used 20 vCPU-minutes."]}}